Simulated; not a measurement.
{"formula": "BaMg2Ga", "space_group": "P4/nmm", "property": "orbital make-up of the electronic states", "method": {"name": "r²SCAN, with Löwdin's projections of the states", "program": "our DFT code", "known_error": "In our tests on 61 crystals, our DFT code and VASP agreed within 0.05 eV on a centre and 1 point on a share nine times in ten, but another choice of orbitals often changes a share by 10 to 60% of itself, and typically moves a centre by 0.1 eV, or by 0.3 for an early metal's d and 0.7 for a metal's p."}, "notes": ["Our DFT code projects the states on free atoms' orbitals, made orthogonal by Löwdin's method, and our own script averages over energy, so counts and shares are approximate.", "A shell's centre is the mean energy of the middle 80% of its filled states, over all its element's atoms, and its marks are the means around their 10% and 90% points. Its count includes its share of the bonds, so a formally empty shell has one too.", "Energies are from the Fermi level, and states are counted down to −17 eV. A shell may have gaps between its marks, so its centre is a mean and needn't be a level. Weight in a distant band can pull a mark far out, and the centre too.", "Densities of states are of both spins, and are converged to about 5%, except beside narrow peaks and in dips. Those at the Fermi level are averaged over about 0.1 eV, so beside a steep edge they take in its tail.", "The rest of the states lies in shells that aren't named, such as most elements' outer s, or in no orbital, as between the atoms. Most metals' empty p shells aren't projected on, so their neighbours' counts and shares take in part of that weight.", "The empty d shell of Ba is projected on for the shares, and not for the counts.", "The d shell of Ba is wide enough to take in part of the neighbours' states, so its weight at the Fermi level can be too high.", "These states are calculated without spin–orbit coupling, which would split Ba 5p."], "values": {"filled_shells": {"Ba 5p": {"electrons_per_atom": 6.0, "centre_eV": -13.78, "lower_mark_eV": -13.9, "upper_mark_eV": -13.6}, "Ga 4s": {"electrons_per_atom": 1.7, "centre_eV": -5.84, "lower_mark_eV": -6.8, "upper_mark_eV": -2.7}, "Ga 4p": {"electrons_per_atom": 3.6, "centre_eV": -1.33, "lower_mark_eV": -3.3, "upper_mark_eV": -0.2}}, "states_at_the_fermi_level_per_eV_per_atom": 0.55, "mean_states_per_eV_per_atom_in_ranges_from_the_fermi_level": {"−1.5 to 0 eV": 0.6, "−0.3 to 0 eV": 0.6, "0 to 0.3 eV": 0.47, "0 to 1.5 eV": 0.49}, "shares_at_the_fermi_level_percent": {"Ga 4p": 49, "Ba 5d": 33, "Ga 4s": 1, "the rest": 17}, "states_at_the_fermi_level_per_eV_per_atom_of_its_element": {"Ba 5d": 0.72, "Ga 4s": 0.017, "Ga 4p": 1.09}}, "structure": {"origin_choice": 2, "cell": {"a": 4.658, "c": 10.989}, "sites": [["Ba", "2c", 0.25, 0.25, 0.2552], ["Mg", "2a", 0.75, 0.25, 0], ["Mg", "2c", 0.25, 0.25, 0.5825], ["Ga", "2c", 0.25, 0.25, 0.8512]], "relaxed_in": "r²SCAN", "starting_structure": "a calculated one from the Alexandria database"}, "ground_state": {"method": "r²SCAN", "program": "our DFT code", "energy_above_hull_meV_per_atom": 73, "magnetic_order": "none"}, "notes_on_the_results": {"notes": ["Within 1.5 eV of the Fermi level the density of states, per eV and atom and averaged over about 0.1 eV, is highest (0.99) at −0.55 eV. It stays above half of that from −1.08 to +0.08 eV. Within 1.5 eV of the Fermi level it is lowest (0.24) at −1.40 eV.", "The remaining notes are on the crystal's structure and ground state.", "Another structure of this formula, one from Alexandria in space group Cmcm, lies 52 meV per atom below the crystal."]}, "run_times": {"this_property": ["Our DFT code, r²SCAN single point with density of states, 2 runs (8 atoms, 256 k-points, 1,176-point k-mesh for the density of states): 12 to 19 s each on 16 vCPUs.", "Of these, the runs added for the analysis of the shells (methods run: r²SCAN) used 3.2 vCPU-minutes.", "Of these, the runs added for the analysis of the Fermi level (methods run: r²SCAN) used 5.1 vCPU-minutes.", "A calculation may also rest on runs that weren't added for it."]}}